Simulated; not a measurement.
{"molecule": "BH3(PH3)", "what": "The cross section and rate for the ionisation of trihydrido(phosphine)boron by electrons, with its polarisability, in the gas", "formula": "H6BP", "ligands": {"PH3": "phosphine"}, "about": "Each species is calculated as one molecule in vacuum, in its lowest form found. Molecules are chosen to fill series, and some have never been made.", "series": ["The ions of MH3(PH3), in the gas", "The ions of B(PH3)X3, in the gas", "The ions of BH3L (L neutral), in the gas", "The ions of BHₙ(PH3), in the gas"], "method": {"structure": "The lowest form found of the neutral, a singlet, from starts that the learned potential OrbMol-v2 proposed. It was relaxed in ωB97X-D3(BJ), in PySCF.", "cross_section": "The binary-encounter-Bethe (BEB) model of Kim and Rudd (Phys. Rev. A 50, 3954), a formula with no fitted constant, on the binding and kinetic energies of Hartree–Fock orbitals from PySCF 2.15.1. Those are in def2-TZVP. The level with the largest share (100%) of the orbital that ωB97X-D3(BJ)'s ion lacks is moved to ωB97M-V's vertical ionisation energy, as is any that lies above that, and the others keep Hartree–Fock's energies, which are often too deep. The rates depend strongly on those levels, so they're rougher than the peak. It's the total over all the ions that a collision gives, but leaves out excitation followed by autoionisation. Orbitals of like energies are listed together. Atoms beyond Ne have that basis uncontracted, and SBKJC core potentials, after Huo and Kim (Chem. Phys. Lett. 319, 576). Ionisation from those cores is left out.", "on_G₀W₀'s_levels": "The same sum, on ωB97X-D3(BJ)'s orbitals in that basis, with their binding energies from PySCF's G₀W₀ (density-fitted, by analytic continuation), and with no level moved. Each estimates a band of the photoelectron spectrum, without spin–orbit coupling, though beyond about 20 eV a real band often breaks up into satellites. Levels that DFT puts deeper than 40 eV only keep DFT's energies, and are marked so. A level's make-up is Löwdin's, in the free atoms' orbitals.", "dipole_and_polarisability": "ωB97M-V without its VV10 term, in PySCF, with all electrons in x2c-TZVPPall and diffuse functions. The polarisability is the electronic part alone, from the dipole in small static fields."}, "checks_against_measurements": ["On 13 measured peak cross sections of main-group molecules (etchants, CO2 and halides of Si, Ga, Ge and Sn), BEB on Hartree–Fock's levels is off by a mean of 1.54 Å² (20.6%), and it misses the limits that were set beforehand (20% in values, 50% in their differences, and 85% of those with the right sign). Its mean signed error is -9.8%, and its largest is 3.71 Å². Its differences between related molecules are 38% off, and 10 of the 11 that are clearly not zero have the right sign. On those 13, BEB on G₀W₀'s levels is off by 22.7%, and misses the limits too. On 7 more (alcohols, oxides of nitrogen and C2H2), which are too few to judge, the two are off by 12.5% and 20.6%, or 16.1% and 19.5% with a rough value for SiMe4.", "The rates, and the cross sections away from the peak, aren't checked.", "On 240 measured photoelectron bands up to 20 eV, of 50 small closed-shell molecules with no metal (matched in order), G₀W₀ is off by a mean of 0.24 eV (1.6%) and at most 1.0 eV, which passes the limit of 3% that was set beforehand. On 58 measured first bands of closed shells, many with heavy atoms, G₀W₀ is off by a mean of 0.15 eV (1.3%) and at most 0.5 eV, which passes the limit of 3% that was set beforehand. Radicals' aren't checked.", "On 16 measured polarisabilities (of hydrides, halides, three metallocenes and OsO4), ωB97M-V is off by a mean of 0.31 Å³ (3.6%), which passes the limit of 6% that was set beforehand, as do its trends. It had no case like this one, so this counts as unchecked."], "vertical_ionisation_energy_eV": {"ωB97M-V": 11.16, "PBE0-D3(BJ)": 10.98, "r²SCAN-D4": 10.87, "B2GP-PLYP-D3(BJ)": 11.15, "CCSD(T)": 11.26}, "Hartree–Fock_orbitals_[binding_eV,kinetic_eV,electrons]": [[11.9, 18.8, 6, "moved to the ionisation energy"], [16.0, 16.5, 4], [18.8, 20.8, 2], [25.2, 10.6, 2], [204.8, 296.6, 2]], "BEB_cross_section_Å²": {"12 eV": 0.331, "15 eV": 1.52, "20 eV": 3.51, "30 eV": 6.23, "50 eV": 8.04, "70 eV": 8.16, "100 eV": 7.63, "200 eV": 5.69, "500 eV": 3.18, "1000 eV": 1.89}, "its_peak": {"eV": 62, "Å²": 8.2}, "BEB_rate_coefficient_for_Maxwellian_electrons_m³_per_s": {"kT = 2 eV": {"value": 2.1e-16, "with_the_methods'_highest_and_lowest_ionisation_energies": [2e-16, 2.6e-16]}, "kT = 3 eV": {"value": 1.9e-15, "with_the_methods'_highest_and_lowest_ionisation_energies": [1.8e-15, 2.1e-15]}, "kT = 5 eV": {"value": 1.2e-14, "with_the_methods'_highest_and_lowest_ionisation_energies": [1.2e-14, 1.4e-14]}, "kT = 10 eV": {"value": 6.3e-14, "with_the_methods'_highest_and_lowest_ionisation_energies": [6.1e-14, 6.6e-14]}}, "on_G₀W₀'s_levels": {"G₀W₀_levels_[binding_eV,kinetic_eV,electrons,make-up]": [[11.4, 19.0, 4, "52% H 1s, 43% B 2p"], [11.6, 19.3, 2, "34% P 3p, 28% H 1s"], [15.4, 16.5, 4, "48% H 1s, 46% P 3p"], [17.1, 21.4, 2, "39% H 1s, 35% B 2s"], [22.7, 10.6, 2, "54% P 3s, 33% H 1s"], [184.5, 296.2, 2, "99% B 1s", "DFT's"]], "BEB_cross_section_Å²": {"12 eV": 0.204, "15 eV": 1.32, "20 eV": 3.47, "30 eV": 6.33, "50 eV": 8.19, "70 eV": 8.32, "100 eV": 7.78, "200 eV": 5.8, "500 eV": 3.24, "1000 eV": 1.92}, "its_peak": {"eV": 62, "Å²": 8.36}, "BEB_rate_coefficient_for_Maxwellian_electrons_m³_per_s": {"kT = 2 eV": 1.8e-16, "kT = 3 eV": 1.7e-15, "kT = 5 eV": 1.2e-14, "kT = 10 eV": 6.2e-14}, "agreement": "Its first level, at 11.38 eV, is 2% above ωB97M-V's vertical ionisation energy. Its peak is 2% above that on Hartree–Fock's levels, and its rate at kT = 3 eV is 9% below theirs."}, "in_ωB97M-V": {"dipole_moment_D": 4.06, "mean_polarisability_Å³": 7.02}, "atoms_in_ωB97X-D3(BJ)_Å": "B 0.000 0.000 0.000; H 0.483 -0.531 -0.974; H -0.448 -0.769 0.820; H 0.666 0.897 0.465; P -1.557 0.894 -0.690; H -1.363 1.868 -1.682; H -2.542 0.105 -1.305; H -2.349 1.617 0.217", "run_times": ["ωB97X-D3(BJ) relaxations of a neutral species, with its vibrations, and its single points in four functionals and with spin–orbit coupling, and its ions at that structure, its Hartree–Fock orbitals and its dipole in small fields, in PySCF (8 atoms): 81 s on 4 vCPUs (AMD EPYC).", "ωB97X-D3(BJ) single points of a neutral and its cation, with the neutral's Hartree–Fock orbitals and G0W0 levels, in PySCF (8 atoms): 24 s on 4 vCPUs (AMD EPYC)."]}